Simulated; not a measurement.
{"film": "amorphous TiO₂", "guest": "Cu", "charge": "+1", "method": "Plane-wave PAW DFT in our DFT code, at Γ, in fixed periodic cells with one added atom of the guest. Many starts were proposed by a learned potential, and r²SCAN found every structure here, with a cutoff of 330 eV, coarse grids and a held total spin. Energies are single points at those structures, with a free spin and the program's search for lower electronic states, in r²SCAN, r²SCAN+rVV10 and PBEsol at 570 eV, and in HSE06 and DD-PBE0 at 510 eV. (The cutoffs are smooth, and the program's warnings quote their upper ends, 10% higher.) Another method may prefer another site, spin or path than r²SCAN's. DD-PBE0 is PBE0 with 1/ε∞ of exact exchange, here 0.18. A full shell with a wide gap was tested for a magnetic state only in r²SCAN. There is no spin–orbit coupling, and no thermal or zero-point term. A cell's highest filled and lowest empty Kohn–Sham levels are given where they lie at the guest, shifted for its images, which can put them outside the gap.", "cells": "The film is modelled by 6 periodic cells, with no surface, which were chosen from 8 for a low energy and a wide gap. First the learned potential PET-MAD-S 1.6 quenched them from the melt at a median rate of about 50 K/ps, with springs to keep hot anions from pairing. r²SCAN, in an earlier build of our DFT code, then aged each by keeping whichever of over 100 local disturbances lowered it, and r²SCAN+rVV10 relaxed it to zero stress. This record uses 3 of them.", "check_against_measurements": "This film and charge haven't been checked. In the method's main check, which it missed, singly charged ions' barriers in SiO₂ and As₂Se₃ were about a quarter too low. Six looser comparisons were from 56% too low to 31% too high, and four disputed or doubtful measurements were missed by factors of 2 to 9.", "known_errors": "Cells' barriers scatter by a median 21% of their mean. A missed chain leaves a barrier too high, and a missed site too low. Searched twice as hard from another seed, 11 barriers under 2.8 eV moved by a mean of 7% (37% at worst). Higher ones are usually too high: 11 moved by a mean of 12% (39% at worst), mostly downwards. The RPA, at r²SCAN's structures, differed from 113 full shells' barriers by a mean of 4%, and VASP's r²SCAN from 14 barriers by 1%. In cells four times as large, 9 barriers at charge +1 moved by a mean of 1.4%, and 3 other saddles weren't found again. Real films have rarer and deeper traps, and other defects, than a few small cells do.", "film_alone": {"atoms_in_a_cell": {"O": 72, "Ti": 36}, "density_g_per_cm3": 3.83, "r²SCAN_permittivity_at_Γ_as_a_median_of_three_cells": {"static": 33.0, "optical": 5.44}, "gap_at_Γ_eV": {"r²SCAN": 3.01, "r²SCAN+rVV10": 3.01, "PBEsol": 2.63, "HSE06": 4.2, "DD-PBE0": 4.3}}, "definitions": "A cell's barrier is the highest top on the lowest chain of hops found that takes the guest from its lowest site to a site at least 10 Å away, and counts from the lowest site. The search, in r²SCAN, pulled the guest from the low sites in many directions, ran elastic bands between some of them, converged the saddles that mattered, and relaxed to both sides of each. The other methods were run only at the first site and r²SCAN's one or two highest tops, so they can miss their own highest. It's that atom's own barrier, with no field and no other defect. The charge is the whole cell's, and the barrier has no correction for its images. The film's strain energy is that of its atoms as they stand, with the guest taken away, over the untouched film. Its lasting change compares the last site with the first, each emptied and relaxed. Two of the film's atoms count as bonded up to 0.33 Å over their covalent radii's sum, unless both are Si, Ge, B or P and they share two or more N, O or C neighbours. A bond is listed as broken or made only if their distance also changes by over 0.5 Å, and a metal's contacts with metals, Si or Ge aren't listed.", "this_charge's_mean_energy_over_the_stablest_at_mid-gap_eV": {"r²SCAN": 0.32, "HSE06": 0.57}, "mean_barrier_eV": {"r²SCAN": 1.1, "r²SCAN+rVV10": 1.1, "PBEsol": 0.9, "HSE06": 1.18, "DD-PBE0": 1.14}, "methods_spread_percent_of_r²SCAN's": 25, "methods_agree_on_the_cells'_order": true, "rates": {"about": "log₁₀ of the rate a second of such a move, from each method's mean barrier, with an assumed prefactor of 10¹³ a second, no field, and the film and the charge unchanged. An error of 0.2 eV is 1.5 powers of ten at 400 °C.", "100 °C": {"r²SCAN": -1.9, "r²SCAN+rVV10": -1.9, "PBEsol": 0.8, "HSE06": -2.9, "DD-PBE0": -2.4, "r²SCAN's_slowest_and_fastest_cells": [-6.3, 1.2]}, "400 °C": {"r²SCAN": 4.8, "r²SCAN+rVV10": 4.8, "PBEsol": 6.3, "HSE06": 4.2, "DD-PBE0": 4.5, "r²SCAN's_slowest_and_fastest_cells": [2.3, 6.5]}}, "by_cell": {"cell 1": {"search": "198 pulls and 8 bands met 43 sites and 8 converged saddles, in 4,220 force calls, of which the last 3,586 gained little or nothing.", "barrier_eV": {"r²SCAN": 1.43, "r²SCAN+rVV10": 1.44, "PBEsol": 1.1, "HSE06": 1.58, "DD-PBE0": 1.53, "RPA on r²SCAN's orbitals, at Γ only, with a screening cutoff of 400 eV": 1.63}, "r²SCAN": {"lowest_site": {"film's_bonds_changed": "none", "neighbours_Å": "O 1.83, O 1.84", "guest's_Bader_charge_e": 0.82, "cell's_moment_μB": 0, "highest_filled_level": {"over_the_film's_valence_edge_eV": 1.16, "share_on_the_guest": 0.8}, "film's_strain_energy_eV": 0.47, "atoms_within_3.6_Å_of_the_guest_xyz": "O 0.50 -0.45 1.71; O -0.57 0.08 -1.75; O 1.91 2.18 0.13; Ti -0.47 -1.67 -2.35; O -1.98 -0.32 2.30; O 2.12 -2.27 0.59; O -2.79 1.40 0.53; O 2.77 0.25 -1.53; O 1.40 -2.02 -2.11; O -0.60 -3.04 -1.05; O -1.07 -2.77 1.44; Ti 2.03 -1.44 2.21; Ti -0.29 0.11 3.32; Ti -1.47 1.49 -2.68; O -0.39 3.27 1.35; O -1.47 2.97 -1.35; O 1.09 1.67 2.99"}, "highest_top": {"distance_from_the_lowest_site_Å": 5.2, "film's_bonds_changed_since_then": {"broken": {"Ti–O": 6}, "made": {"Ti–O": 2}}, "neighbours_Å": "O 1.83, O 1.86, O 1.95, O 2.21", "guest's_Bader_charge_e": 0.82, "cell's_moment_μB": 0, "highest_filled_level": {"over_the_film's_valence_edge_eV": 1.09, "share_on_the_guest": 0.61}, "film's_strain_energy_eV": 1.46, "atoms_within_3.6_Å_of_the_guest_xyz": "O 1.51 -0.80 0.65; O -0.10 1.07 -1.52; O -1.82 -0.70 -0.04; O -1.04 1.36 1.40; Ti 0.43 -2.06 1.45; Ti -2.50 1.03 0.17; O 1.25 -1.31 -2.12; Ti 1.50 0.53 -2.34; Ti 2.97 0.39 0.67; O 0.07 -3.08 -0.19; O 1.94 1.15 2.19; O 0.03 -1.01 3.04; Ti -0.05 1.06 3.08; O 3.09 0.63 -1.27; Ti -1.34 1.08 -2.96; Ti -2.57 -2.39 0.23; O -1.46 -2.70 1.80; O -2.82 1.40 -1.66; O 0.62 3.51 0.27"}, "hops": [{"top_eV": 1.43, "neighbours_at_the_top_Å": "O 1.83, O 1.86, O 1.95, O 2.21", "next_site_eV": 1.1, "neighbours_there_Å": "O 1.89, O 1.97, O 2.01, O 2.06", "guest_moves_Å": 6.1, "film's_largest_move_Å": 0.7, "lesser_sites_passed": 4}, {"top_eV": 1.4, "neighbours_at_the_top_Å": "O 1.85, O 1.90, O 2.10, O 2.34, O 2.50", "next_site_eV": 0.84, "neighbours_there_Å": "O 1.93, O 1.98, O 2.02, O 2.30, O 2.47", "guest_moves_Å": 4.9, "film's_largest_move_Å": 0.6, "lesser_sites_passed": 3}, {"top_eV": 1.09, "neighbours_at_the_top_Å": "O 1.84, O 1.92, O 1.94, O 2.48", "next_site_eV": 0.64, "neighbours_there_Å": "O 1.88, O 1.95, O 1.97", "guest_moves_Å": 3.3, "film's_largest_move_Å": 0.1, "lesser_sites_passed": 1}], "film's_bonds_changed_at_the_end": "none", "lasting_change_in_the_film_eV": 0.0}}, "cell 2": {"search": "667 pulls and 45 bands met 72 sites and 29 converged saddles, in 13,355 force calls, of which the last 3,618 gained little or nothing. It had gone on from a lower site that was found after it first ended.", "barrier_eV": {"r²SCAN": 1.01, "r²SCAN+rVV10": 1.02, "PBEsol": 0.81, "HSE06": 0.99, "DD-PBE0": 0.97}, "r²SCAN": {"lowest_site": {"film's_bonds_changed": {"broken": {"Ti–O": 2}, "made": {"Ti–O": 1}}, "neighbours_Å": "O 1.93, O 1.99, O 2.14, O 2.18", "guest's_Bader_charge_e": 0.91, "cell's_moment_μB": 0, "highest_filled_level": {"over_the_film's_valence_edge_eV": 2.14, "share_on_the_guest": 0.72}, "film's_strain_energy_eV": 0.62, "atoms_within_3.6_Å_of_the_guest_xyz": "O -0.19 -0.50 -1.85; O 0.48 1.02 1.64; O 1.27 -1.71 0.07; O -1.65 -0.65 1.27; O 0.01 2.75 -0.61; O 2.80 0.41 0.29; O -1.23 -2.66 -0.78; Ti -0.06 2.90 1.12; Ti -1.56 0.54 2.64; O 1.57 1.44 -2.32; Ti 2.93 -1.17 -0.68; O -1.85 2.14 1.57; Ti 2.29 0.72 2.22; O -1.80 1.62 -2.27; Ti 0.46 -3.30 0.10; Ti 1.06 -0.15 -3.21; Ti -2.30 -2.35 0.81; Ti -1.30 -1.92 -2.49; Ti -0.15 2.54 -2.50"}, "highest_top": {"distance_from_the_lowest_site_Å": 3.5, "film's_bonds_changed_since_then": "none", "neighbours_Å": "O 1.81, O 1.89, O 2.04, O 2.52", "guest's_Bader_charge_e": 0.82, "cell's_moment_μB": 0, "highest_filled_level": {"over_the_film's_valence_edge_eV": 1.39, "share_on_the_guest": 0.61}, "film's_strain_energy_eV": 0.94, "atoms_within_3.6_Å_of_the_guest_xyz": "O 0.15 1.73 0.51; O -0.90 -1.64 0.28; O 1.74 -0.73 0.80; Ti 0.79 -2.32 0.29; O 1.90 1.13 -1.21; Ti -1.59 1.86 0.86; O -2.65 0.37 0.08; O -2.04 -0.75 -2.16; Ti -2.63 -1.25 1.11; Ti 3.08 -0.37 -0.39; Ti 2.00 2.43 0.34; O 2.16 -2.01 -1.17; O -2.12 1.21 2.56"}, "hops": [{"top_eV": 1.01, "neighbours_at_the_top_Å": "O 1.81, O 1.89, O 2.04, O 2.52", "next_site_eV": 0.21, "neighbours_there_Å": "O 1.91, O 2.01, O 2.09", "guest_moves_Å": 4.8, "film's_largest_move_Å": 0.5, "lesser_sites_passed": 2}, {"top_eV": 0.58, "neighbours_at_the_top_Å": "O 1.86, O 1.88, O 2.29, O 2.48", "next_site_eV": 0.34, "neighbours_there_Å": "O 1.86, O 1.87, O 2.28, O 2.47", "guest_moves_Å": 0.6, "film's_largest_move_Å": 1.2}, {"top_eV": 0.98, "neighbours_at_the_top_Å": "O 1.86, O 1.88, O 2.20, O 2.23", "next_site_eV": 0.49, "neighbours_there_Å": "O 2.02, O 2.05, O 2.06, O 2.18, O 2.38", "guest_moves_Å": 3.3, "film's_largest_move_Å": 0.3, "lesser_sites_passed": 2}, {"top_eV": 0.97, "neighbours_at_the_top_Å": "O 1.89, O 1.94, O 2.17, O 2.23", "next_site_eV": 0.47, "neighbours_there_Å": "O 1.88, O 1.92, O 2.39", "guest_moves_Å": 5.0, "film's_largest_move_Å": 0.2, "lesser_sites_passed": 1}, {"top_eV": 0.77, "neighbours_at_the_top_Å": "O 1.93, O 1.94, O 2.39", "next_site_eV": 0.7, "neighbours_there_Å": "O 1.84, O 1.89, O 2.55, O 2.56, Ti 2.93", "guest_moves_Å": 1.5, "film's_largest_move_Å": 0.3}], "film's_bonds_changed_at_the_end": {"broken": {"Ti–O": 2}, "made": {"Ti–O": 2}}, "lasting_change_in_the_film_eV": -0.07}}, "cell 3": {"search": "298 pulls and 21 bands met 52 sites and 14 converged saddles, in 5,852 force calls, of which the last 3,726 gained little or nothing.", "barrier_eV": {"r²SCAN": 0.87, "r²SCAN+rVV10": 0.85, "PBEsol": 0.8, "HSE06": 0.97, "DD-PBE0": 0.91}, "r²SCAN": {"lowest_site": {"film's_bonds_changed": "none", "neighbours_Å": "O 1.91, O 2.00, O 2.05, O 2.16", "guest's_Bader_charge_e": 0.88, "cell's_moment_μB": 0, "highest_filled_level": {"over_the_film's_valence_edge_eV": 1.72, "share_on_the_guest": 0.7}, "film's_strain_energy_eV": 0.5, "atoms_within_3.6_Å_of_the_guest_xyz": "O 0.62 -0.34 1.77; O -1.54 0.59 -1.13; O 1.33 0.70 -1.39; O -1.02 -1.84 -0.52; O 1.91 -1.80 0.17; O -2.60 -0.04 1.31; Ti -1.85 -1.14 -1.99; O 0.82 2.88 0.19; Ti 2.97 -0.26 -0.77; Ti 1.06 -2.17 1.92; Ti -2.80 1.31 -0.06; Ti 1.72 1.08 2.37; Ti -2.29 -1.96 0.84; O 3.03 0.62 0.98; Ti 0.95 2.63 -1.66; Ti 0.92 0.14 -3.29; O -1.99 2.64 0.86; O 0.09 2.06 2.82; O -0.55 -3.09 1.56; O -0.64 -0.99 -3.35; O -0.05 1.77 -3.13"}, "highest_top": {"distance_from_the_lowest_site_Å": 6.4, "film's_bonds_changed_since_then": {"broken": {"Ti–O": 1}, "made": {"Ti–O": 5}}, "neighbours_Å": "O 1.88, O 1.93, O 2.24, O 2.41, O 2.51", "guest's_Bader_charge_e": 0.85, "cell's_moment_μB": 0, "highest_filled_level": {"over_the_film's_valence_edge_eV": 1.41, "share_on_the_guest": 0.72}, "film's_strain_energy_eV": 0.92, "atoms_within_3.6_Å_of_the_guest_xyz": "O 0.72 1.11 1.33; O 0.79 -1.41 -1.05; O 0.13 1.13 -1.93; O -0.82 -1.32 1.84; Ti -0.50 -0.80 -2.26; O -2.03 -0.49 -1.39; O -1.13 2.32 0.08; Ti 0.68 -0.54 2.63; Ti -0.85 2.16 1.99; Ti 2.39 2.01 0.80; O 1.57 -2.46 1.45; Ti 2.07 -2.58 -0.31; Ti -0.15 3.02 -1.42; O 3.34 0.98 -0.25; O 1.51 3.24 -0.34"}, "hops": [{"top_eV": 0.62, "neighbours_at_the_top_Å": "O 1.82, O 1.90, O 2.35", "next_site_eV": 0.5, "neighbours_there_Å": "O 1.80, O 1.83, O 2.31, O 2.52", "guest_moves_Å": 2.0, "film's_largest_move_Å": 0.3}, {"top_eV": 0.8, "neighbours_at_the_top_Å": "O 1.82, O 1.87, O 2.23, O 2.52, O 2.54", "next_site_eV": 0.39, "neighbours_there_Å": "O 1.86, O 1.89, O 1.98, O 2.25", "guest_moves_Å": 3.8, "film's_largest_move_Å": 0.8, "lesser_sites_passed": 2}, {"top_eV": 0.87, "neighbours_at_the_top_Å": "O 1.88, O 1.93, O 2.24, O 2.41, O 2.51", "next_site_eV": 0.11, "neighbours_there_Å": "O 1.83, O 1.84, O 2.51", "guest_moves_Å": 4.1, "film's_largest_move_Å": 0.8, "lesser_sites_passed": 1}, {"top_eV": 0.83, "neighbours_at_the_top_Å": "O 1.88, O 2.00, O 2.36, O 2.40, O 2.45, Ti 2.68", "next_site_eV": 0.53, "neighbours_there_Å": "O 2.00, O 2.07, O 2.10, O 2.10, O 2.23", "guest_moves_Å": 4.3, "film's_largest_move_Å": 0.2}], "film's_bonds_changed_at_the_end": {"made": {"Ti–O": 3}}, "lasting_change_in_the_film_eV": 0.0}}}, "run_times": ["further relaxations at one charge, in r²SCAN at the searches' cutoff, in our DFT code, 3 runs (109 atoms): 70 to 115 s each on one H200.", "a stretch of the search for hops, in r²SCAN at the searches' cutoff, in our DFT code, 3 runs (109 atoms): 637 to 931 s each on one H200.", "single points in r²SCAN, with the search for lower states, in our DFT code, 11 runs (108 to 109 atoms): 70 to 615 s each on 8 vCPUs (AMD EPYC, AMD EPYC 9755).", "single points in r²SCAN, then r²SCAN+rVV10, then PBEsol, with the search for lower states, in our DFT code, 9 runs (109 atoms): 138 to 348 s each on 8 vCPUs (AMD EPYC, AMD EPYC 9755, Intel Xeon).", "single points in HSE06, then DD-PBE0, with the search for lower states, in our DFT code, 7 runs (109 atoms): 18 to 44 s each on one H200.", "relaxations of the film with the guest taken out, in r²SCAN at the searches' cutoff, in our DFT code, 4 runs (108 atoms): 93 to 254 s each on 4 vCPUs (AMD EPYC, AMD EPYC 9755).", "single point with r²SCAN, then the RPA, in our DFT code, 3 runs (109 atoms): 33 to 39 s each on one H200.", "bands that could complete a lower chain, in r²SCAN at the searches' cutoff, in our DFT code, 2 runs (109 atoms): 44 to 63 s each on one H100.", "a stretch of the search for hops, in r²SCAN at the searches' cutoff, in our DFT code, 2 runs (109 atoms): 622 to 768 s each on one H100.", "single points in HSE06, then DD-PBE0, with the search for lower states, in our DFT code, 2 runs (109 atoms): 52 to 64 s each on one H100."]}